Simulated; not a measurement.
{"formula": "RbBS3", "space_group": "P2_1/c", "property": "dielectric response", "method": {"name": "r²SCAN perturbation theory, at 0 K", "program": "dft", "known_error": "In our tests against measurements, in r²SCAN, electronic permittivities of main-group and closed-shell compounds were typically 4% too high (65 crystals), and static ones under 20 were 4% off (85, mostly measured at room temperature)."}, "notes": ["The indices and the reflectance, at normal incidence, hold well below the gap and above the vibrations, and the polarisability is by Clausius and Mossotti's relation. A single permittivity is a mean over directions, and the single index and the reflectance follow from the mean electronic permittivity. The principal indices are listed lowest first, and the birefringence is their spread.", "Tensors have x along a and y in the plane of a and b, and a Born tensor is that of the atom at its site's listed position, with a row for each direction of the field. An element's sites are numbered in the structure's order.", "The listed frequencies are harmonic, at Γ and transverse, with each degenerate set given once. Stability away from Γ wasn't calculated.", "The remaining notes are on the crystal's structure and ground state.", "The gap in r²SCAN is typically 20 to 30% too narrow, by our tests."], "values": {"static_permittivity": 7.05, "electronic_permittivity": 3.72, "ionic_permittivity": 3.33, "refractive_index": 1.93, "principal_refractive_indices": [1.795, 1.848, 2.128], "birefringence": 0.333, "reflectance_below_the_gap": 0.101, "electronic_polarisability_Å3_per_formula_unit": 13.6, "static_permittivity_tensor": [[5.92, 0, 0.08], [0, 6.22, 0], [0.08, 0, 9.0]], "electronic_permittivity_tensor": [[3.26, 0, -0.21], [0, 3.41, 0], [-0.21, 0, 4.49]], "born_charges_e": [{"site": "Rb", "mean": 1.32, "tensor": [[1.36, -0.08, 0], [-0.08, 1.38, 0.02], [0.02, 0.06, 1.22]]}, {"site": "B", "mean": 1.3, "tensor": [[1.09, -0.08, -0.37], [0.03, 0.89, -0.07], [-0.88, -0.07, 1.9]]}, {"site": "S1", "mean": -1.28, "tensor": [[-1.03, -0.26, 0.33], [-0.17, -0.84, 0.05], [0.34, 0.13, -1.97]]}, {"site": "S2", "mean": -0.63, "tensor": [[-0.58, 0.11, 0.12], [0.05, -0.81, 0.15], [0.19, 0.15, -0.51]]}, {"site": "S3", "mean": -0.71, "tensor": [[-0.85, 0.14, -0.08], [0.21, -0.62, 0.28], [0.32, 0.13, -0.65]]}], "infrared_active_frequencies_cm-1": [37, 50, 56, 73, 81, 91, 94, 127, 144, 185, 227, 238, 244, 254, 270, 329, 341, 382, 400, 490, 502, 589, 610, 634, 677, 741, 750], "permittivity_that_each_adds": [0.15, 0.14, 1.32, 0.43, 0.01, 0.59, 0.36, 0.01, 0.01, 0.02, 0.0, 0.0, 0.0, 0.0, 0.0, 0.0, 0.0, 0.0, 0.0, 0.0, 0.0, 0.0, 0.15, 0.06, 0.03, 0.03, 0.0], "other_optical_frequencies_cm-1": [40, 47, 49, 51, 57, 64, 66, 77, 88, 93, 129, 147, 185, 229, 241, 245, 256, 268, 328, 341, 384, 401, 490, 501, 591, 611, 633, 687, 741, 753], "highest_polar_longitudinal_frequency_cm-1": 751}, "structure": {"cell": {"a": 7.128, "b": 11.925, "c": 5.83, "beta": 105.04}, "sites": [["Rb", "4e", 0.2412, 0.0802, 0.2976], ["B", "4e", 0.2084, 0.7317, 0.1839], ["S", "4e", 0.0557, 0.6962, 0.8731], ["S", "4e", 0.31, 0.5972, 0.348], ["S", "4e", 0.4337, 0.6772, 0.6689]], "relaxed_in": "r²SCAN", "starting_structure": "a measured one from the Crystallography Open Database"}, "ground_state": {"method": "r²SCAN", "program": "dft", "energy_above_hull_meV_per_atom": 0, "magnetic_order": "none"}, "notes_on_the_results": {"notes": ["Of the 3.33 that the ions add to the mean permittivity, 1.32 comes from the vibration at 56 cm⁻¹ (kinetic energy 55% Rb and 40% S), 0.59 from that at 91 cm⁻¹ (53% Rb and 42% S) and 0.43 from that at 73 cm⁻¹ (79% Rb and 19% S). The lowest vibration that adds 0.1 or more is at 37 cm⁻¹ (82% Rb and 18% S), and adds 0.15. The polar vibrations' mean frequency, weighted by what each adds and taken over inverse squares, is 65 cm⁻¹.", "The lowest optical vibration's kinetic energy is 82% Rb and 18% S, and the highest one's 94% B.", "The structure's symmetry forbids piezoelectricity."]}, "run_times": {"this_property": ["r²SCAN DFPT Γ-point phonons, permittivity and Born charges with their ground state (20 atoms, 40 k-points, further k-points of its own for the field's response): 43 s on 16 vCPUs (AMD EPYC)."]}}